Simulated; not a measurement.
{"material": "amorphous Ta₇₆Al₂₄ oxide", "family": "optical oxide films and glasses", "design": {"base": "Ta", "second": "Al", "second_percent": 24, "third": null, "third_percent": 0, "fourth": null, "fourth_percent": 0}, "nominal_atomic_percent": {"Al": 7.36, "O": 69.33, "Ta": 23.31}, "method": "One cell of this glass, which learned potentials quenched from the melt and DFT then relaxed. One cell's values scatter about the glass's. Springs kept the hot anions from pairing. So fast a quench leaves more disorder than a real glass has, and the composition may really crystallise or unmix. VASP then calculated the cells in r²SCAN+rVV10 at one k-point, without spin. A cell counts as relaxed if no force is over 0.15 eV/Å. A learned potential proposes how the ions follow a strain or a field, and directions in which it slides are pinned. That can leave one cell's modulus a fifth too high. The moduli are Voigt's averages, an upper bound. Neighbours are counted within 1.32 times the cation's usual distance to its three nearest anions, and their means are over the cations. The mean bond length averages each kind of bond's median. The formation energy is from the elements' crystals and molecules, whose runs had their own cutoff and k-meshes, with no correction. The electrons' responses are plain r²SCAN's. The spectrum is of independent electrons on a finer mesh, with the empty bands raised by HSE06's shift. Tauc's line is fitted where α is 30,000 to 200,000 per cm, and no gap is given where it ends well below the cells' lowest transitions. The index is at 633 nm, from ε∞ in a finite field, with that spectrum's dispersion.", "check_against_measurements": {"summary": "Against measurements on dense films and bulk glasses of oxides and oxynitrides, this method's mean error, and its root-mean-square error in a change, were: density 1% low and 5% (45 cases); Young's modulus 18% low and 21% (29 cases); index 1% high and 3% (34 cases); dielectric constant κ 3% low and 37% (76 cases); Tauc gap 13% low and 23% (31 cases, and 1 with no value). Over amorphous materials of all sorts, they were 1% high and 2% for 50 bond lengths, and 1% high and 13% for 53 coordination numbers. No formation energy or thermal conductivity was compared.", "properties": {"density": {"bar": "met", "least_change_taken_as_resolved": "12%"}, "Young's modulus": {"bar": "missed, with an error in a change of 21% (23% among films), against a bar of 11% and 64% for predicting no change", "least_change_taken_as_resolved": "26%"}, "refractive index": {"bar": "missed, with an error in a change of 4.1% among films, against a bar of 3.5% and 19% for predicting no change", "least_change_taken_as_resolved": "7%"}, "dielectric constant κ": {"bar": "missed, with an error in a change of 37% (45% among films), against a bar of 15% and 90% for predicting no change", "least_change_taken_as_resolved": "57%"}, "Tauc gap": {"bar": "missed, with an error in a change of 23%, against a bar of 9% and 39% for predicting no change", "least_change_taken_as_resolved": "26%"}, "mean bond length": {"bar": "missed, with an error in a change of 2.7% among films, against a bar of 2% and 22% for predicting no change", "least_change_taken_as_resolved": "4%"}, "mean coordination number": {"bar": "missed, with an error in a change of 13% (15% among films), against a bar of 10% and 69% for predicting no change", "least_change_taken_as_resolved": "17%"}}}, "atoms_in_the_cell": {"Al": 8, "O": 72, "Ta": 24}, "density_g_per_cm3": 6.545, "youngs_modulus_gpa": 93.427, "mean_coordination": 5.312, "mean_bond_length_angstrom": 1.924, "formation_energy_ev_per_atom": -3.039, "static_dielectric_constant": 13.982, "refractive_index": 1.968, "tauc_gap_ev": 4.605, "bulk_modulus_gpa": 80.838, "shear_modulus_gpa": 35.731, "electronic_dielectric_constant": 3.73, "hse06_gap_between_levels_at_gamma_ev": 4.475, "failures": [], "structure_from_the_learned_potential": {"cubic_cell_side_angstrom": 11.393, "positions_angstrom": {"Al": [[5.932, 2.498, 0.682], [11.372, 7.673, 5.181], [4.647, 8.079, 10.081], [1.348, 7.124, 8.243], [9.246, 3.066, 0.435], [6.095, 1.644, 9.253], [8.827, 5.55, 4.926], [3.886, 0.602, 2.344]], "O": [[6.953, 0.716, 3.707], [10.236, 2.636, 1.863], [11.195, 5.437, 1.393], [9.508, 9.171, 6.644], [0.95, 8.184, 0.716], [7.648, 2.237, 0.45], [3.381, 9.282, 10.344], [7.56, 6.044, 3.83], [10.103, 8.371, 8.964], [3.369, 11.29, 0.857], [5.16, 1.775, 2.112], [3.732, 3.842, 8.489], [10.612, 0.388, 6.422], [9.182, 1.925, 4.254], [9.942, 4.652, 3.934], [9.75, 6.94, 5.44], [4.631, 10.756, 3.344], [3.709, 4.012, 2.602], [8.267, 10.245, 4.389], [10.915, 0.131, 3.376], [0.935, 6.845, 3.98], [6.575, 9.226, 2.608], [4.892, 1.366, 7.978], [1.893, 9.893, 2.61], [0.244, 7.358, 6.907], [1.028, 3.793, 3.14], [2.393, 2.089, 7.034], [10.143, 2.719, 7.788], [0.389, 9.346, 4.861], [2.835, 0.819, 9.873], [7.202, 2.926, 8.639], [3.346, 10.558, 7.693], [4.136, 2.057, 4.845], [5.046, 8.039, 8.386], [2.351, 11.335, 5.395], [6.601, 2.745, 5.85], [4.295, 6.509, 10.908], [2.65, 6.233, 7.459], [8.522, 4.638, 1.387], [6.595, 3.665, 3.311], [3.048, 3.839, 11.355], [9.858, 1.628, 10.844], [10.02, 4.193, 10.613], [2.939, 4.306, 5.293], [7.058, 0.398, 10.043], [8.595, 11.388, 1.571], [1.083, 10.348, 10.899], [7.555, 6.935, 1.233], [0.796, 5.882, 9.403], [2.529, 6.166, 1.693], [9.435, 11.13, 9.077], [5.728, 4.284, 0.866], [9.82, 9.957, 11.228], [0.867, 0.297, 8.226], [7.225, 10.028, 7.692], [8.444, 4.495, 6.243], [4.003, 8.584, 1.43], [10.231, 7.543, 2.382], [1.223, 8.717, 9.039], [9.878, 5.615, 8.199], [7.688, 7.187, 7.392], [8.103, 0.983, 6.746], [5.032, 2.278, 10.538], [2.4, 1.306, 3.047], [5.398, 11.333, 5.731], [5.262, 6.348, 2.154], [5.911, 8.719, 5.392], [0.72, 4.064, 7.197], [0.466, 2.256, 5.119], [1.208, 3.066, 9.508], [10.088, 7.202, 11.04], [6.053, 8.626, 11.017]], "Ta": [[9.645, 7.359, 7.451], [5.941, 2.202, 4.24], [1.158, 10.794, 4.057], [3.056, 2.692, 9.84], [5.846, 8.097, 1.379], [3.954, 5.227, 0.861], [2.636, 3.126, 3.739], [3.845, 0.666, 6.58], [10.671, 3.034, 3.592], [2.562, 9.663, 0.744], [8.698, 0.269, 10.962], [9.484, 6.405, 1.157], [11.078, 8.832, 10.556], [6.178, 10.28, 4.25], [11.075, 4.403, 9.12], [8.168, 2.855, 7.092], [6.392, 8.507, 7.207], [2.551, 4.415, 7.089], [6.898, 5.234, 2.296], [2.079, 10.625, 9.113], [0.821, 6.788, 2.136], [8.997, 0.233, 3.365], [0.355, 1.825, 6.975], [9.124, 10.879, 7.316]]}}, "structure_relaxed_by_dft": {"cubic_cell_side_angstrom": 11.316, "positions_angstrom": {"Al": [[5.898, 2.376, 0.541], [11.226, 7.778, 5.12], [4.546, 7.996, 10.048], [1.295, 7.137, 8.158], [9.206, 3.051, 0.51], [6.247, 1.644, 9.04], [8.935, 5.509, 4.777], [3.919, 0.546, 2.312]], "O": [[6.917, 0.875, 3.72], [9.577, 2.54, 2.263], [10.837, 5.385, 1.742], [9.543, 9.143, 6.66], [0.923, 8.067, 0.716], [7.617, 2.162, 0.335], [3.244, 9.143, 10.323], [8.117, 5.897, 3.282], [9.891, 8.179, 9.003], [3.412, 11.124, 0.857], [5.177, 1.739, 2.032], [3.728, 4.048, 8.147], [10.598, 0.509, 6.468], [9.116, 2.063, 4.761], [10.346, 4.57, 4.375], [9.616, 6.999, 5.346], [4.689, 10.732, 3.389], [3.574, 3.786, 2.406], [8.297, 10.326, 4.326], [10.828, 0.522, 3.442], [1.006, 6.933, 4.007], [6.499, 9.06, 2.699], [4.78, 1.482, 8.015], [1.676, 9.93, 2.591], [0.187, 7.351, 6.831], [0.919, 3.405, 2.813], [2.544, 1.955, 7.189], [10.147, 2.827, 7.677], [0.277, 9.466, 4.81], [2.824, 0.754, 9.837], [7.286, 2.944, 8.412], [3.414, 10.399, 7.733], [4.025, 2.001, 4.825], [5.002, 7.969, 8.388], [2.416, 11.17, 5.416], [6.493, 2.66, 5.79], [4.231, 6.435, 10.852], [2.675, 6.56, 7.231], [8.356, 4.636, 1.043], [6.356, 3.921, 3.425], [3.077, 3.739, 10.825], [9.963, 1.55, 11.071], [10.174, 4.018, 10.57], [2.927, 4.389, 5.021], [7.124, 0.383, 9.871], [8.471, 11.311, 1.631], [0.991, 10.274, 10.88], [7.308, 6.912, 1.132], [0.914, 5.81, 9.275], [2.277, 5.841, 1.512], [9.587, 11.045, 9.135], [5.643, 4.139, 0.746], [9.626, 9.822, 11.29], [0.9, 0.216, 8.186], [7.287, 9.884, 7.772], [8.245, 4.541, 6.029], [3.76, 8.416, 1.597], [10.236, 7.708, 2.493], [1.08, 8.665, 9.01], [9.855, 5.517, 8.095], [7.596, 7.083, 7.31], [7.989, 0.893, 6.863], [5.088, 2.231, 10.29], [2.408, 1.142, 3.055], [5.463, 11.226, 5.805], [5.113, 6.19, 2.11], [5.935, 8.687, 5.381], [0.875, 4.176, 7.019], [0.783, 2.208, 5.15], [1.138, 2.794, 9.046], [9.97, 7.129, 11.19], [5.82, 8.681, 11.065]], "Ta": [[9.535, 7.252, 7.399], [5.777, 2.311, 4.168], [1.106, 10.92, 4.063], [3.292, 2.486, 9.271], [5.628, 8.018, 1.451], [3.771, 5.006, 0.69], [2.516, 3.019, 3.675], [3.842, 0.525, 6.539], [10.649, 2.885, 3.81], [2.43, 9.574, 0.815], [8.691, 0.276, 10.946], [9.257, 6.512, 1.456], [10.89, 8.731, 10.547], [6.258, 10.226, 4.261], [11.092, 4.314, 9.02], [8.206, 2.833, 6.814], [6.35, 8.453, 7.221], [2.612, 4.757, 6.827], [6.763, 5.135, 2.044], [2.067, 10.456, 9.119], [0.746, 6.735, 2.186], [8.87, 0.515, 3.356], [0.504, 1.861, 7.143], [9.173, 10.831, 7.367]]}}, "run_times": ["melt and quench on the learned potential PET-MAD-S 1.6 (with VASP's single points, to correct its pressure), 6 runs (98 to 104 atoms): 5,158 to 8,395 s each on 4 vCPUs (AMD EPYC, Intel Xeon).", "r²SCAN+rVV10 relaxation in VASP, 6 runs (98 to 104 atoms): 467 to 1,814 s each on 16 vCPUs (AMD EPYC, Intel Xeon).", "r²SCAN response to a field in VASP, 4 runs (98 to 104 atoms): 1,329 to 3,364 s each on 16 vCPUs (AMD EPYC, Intel Xeon).", "r²SCAN+rVV10 force constants in VASP, 4 runs (98 to 104 atoms): 496 to 517 s each on 16 vCPUs (AMD EPYC, Intel Xeon).", "r²SCAN+rVV10 elastic constants in VASP, 6 runs (98 to 104 atoms): 784 to 1,421 s each on 16 vCPUs (AMD EPYC, Intel Xeon).", "HSE06 levels in VASP, 4 runs (98 to 104 atoms): 141 to 298 s each on 16 vCPUs (AMD EPYC, Intel Xeon).", "r²SCAN optical spectrum in VASP, 4 runs (98 to 104 atoms): 467 to 508 s each on 16 vCPUs (AMD EPYC, Intel Xeon).", "r²SCAN response to a field in VASP (again, by damped steps, as the Born charges had missed their sum rule) (104 atoms): 1,782 s on 16 vCPUs (Intel Xeon)."]}